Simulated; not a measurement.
{"formula": "K2CuIn3Se6", "space_group": "C2/c", "property": "an insulator's quasiparticle gap, as photoemission measures it", "method": {"name": "G₀W₀, starting from the crystal as relaxed in r²SCAN+rVV10", "program": "dft", "settings": {"start": "HSE06"}, "as_run": ["G₀W₀ from HSE06, by the DFT code, on the structure that r²SCAN+rVV10 relaxed in the DFT code, with the screening's full dependence on frequency and without spin–orbit coupling or phonons."], "by_quantity": ["band gap, least direct gap: G₀W₀ from HSE06"], "in_general": "One step of many-body perturbation theory corrects a starting functional's band edges for screened exchange and correlation. Excitons, phonons and spin–orbit coupling, which usually lower absorption edges, are left out. Started from r²SCAN it averaged 0.1 eV above 24 simple solids' measured gaps, and started from HSE06 0.3, scattering by 0.2. Those tests extrapolated the basis, where this calculation takes the DFT code's correction for it, and their errors needn't hold where compact d or f levels form a band edge. The DFT code calculates the quasiparticle levels. Our own scripts extrapolate them in k-points, apply the DFT code's correction for the incomplete basis, interpolate the corrections onto the crystal's denser bands, and for heavy atoms may estimate spin–orbit coupling from its effect in r²SCAN."}, "notes": ["G₀W₀ from HSE06, by the DFT code, on the structure that r²SCAN+rVV10 relaxed in the DFT code, with the screening's full dependence on frequency and without spin–orbit coupling or phonons."], "caution": "Some of these results are doubtful; see the notes after them.", "values": {"band_gap_by_G₀W₀_from_HSE06_in_eV": 2.41, "least_direct_gap_by_G₀W₀_from_HSE06_in_eV": 2.41, "excess_of_the_least_direct_gap_over_the_band_gap_by_G₀W₀_from_HSE06_in_eV": 0}, "structure": {"cell": {"a": 11.464, "b": 11.473, "c": 21.231, "beta": 97.87}, "sites": [["K", "8f", 0.0696, 0.1747, 0.0838], ["K", "8f", 0.1538, 0.451, 0.4162], ["Cu", "8f", 0.25, 0.1869, 0.75], ["In", "4e", 0, 0.0613, 0.25], ["In", "4e", 0, 0.5647, 0.25], ["In", "8f", 0.0346, 0.1869, 0.8859], ["In", "8f", 0.2154, 0.437, 0.6138], ["Se", "8f", 0.061, 0.3217, 0.5381], ["Se", "8f", 0.1037, 0.4218, 0.1794], ["Se", "8f", 0.1247, 0.0595, 0.68], ["Se", "8f", 0.1395, 0.2042, 0.3206], ["Se", "8f", 0.1602, 0.3145, 0.82], ["Se", "8f", 0.1686, 0.0521, 0.962]], "relaxed_in": "r²SCAN+rVV10", "starting_structure": "a measured one from the Crystallography Open Database"}, "notes_on_the_results": {"notes": ["Band gap by G₀W₀: 2.41 eV, direct, at Γ. Other k-points, in another valley or along a flat band, lie so near an edge in energy that whether the gap is direct is too close to tell. Taken at face value, the valence band is 0.06 eV lower at the zone-boundary point k = (0.5, 0.5, 0) than at Γ. Here k is in the reciprocal axes of the conventional cell.", "In HSE06, G₀W₀'s two edge states lie 1.84 eV apart. With bare exact exchange in place of HSE06's exchange and correlation they would lie 8.4 eV apart, so screening takes back 6.0 eV. The quasiparticles' weights Z are 0.76 at the top and 0.81 at the bottom.", "Convergence: 4 k-points, with the screening and the empty bands cut off at 100 eV, give an unconverged 2.05 eV between the final edge states. Extrapolating the mesh, from 2 and 4 points, changes that by +0.08 eV. The DFT code's own correction for the incomplete basis, taken from two further runs on that finer mesh, one without it and one with it and with the program's own choice of bands and screening cutoff, changes those states' separation by +0.28 eV. The numerical error is about ±0.26 eV, mostly from the basis. That error's share from the basis isn't measured for this crystal, but is taken as 40% of the correction, and at least 0.25 eV.", "The compact d levels of Cu converge very slowly with the basis in GW, so where they form a band edge, the gap rests on the DFT code's correction for that basis, and may be off by a few tenths of an eV. Spin–orbit coupling narrows r²SCAN's gap by 0.04 eV."], "on_the_method": {"caveats": ["The compact d levels of Cu converge very slowly with the basis in GW, so where they form a band edge, the gap rests on the DFT code's correction for that basis, and may be off by a few tenths of an eV.", "The numerical error is about ±0.26 eV, mostly from the basis. That error's share from the basis isn't measured for this crystal, but is taken as 40% of the correction, and at least 0.25 eV."], "uncertainty_of_the_calculation": {"band gap": "0.26 eV"}}}, "run_times": {"this_calculation": ["G₀W₀@HSE06 quasiparticle energies with their ground state, 2 runs (48 atoms, 3,484 bands, 100 eV screening cutoff): 6.4 min (4 k-points) and 8.5 min (2 k-points) on 60 vCPUs (Intel Xeon).", "G₀W₀@HSE06 quasiparticle energies without the basis correction, with their ground state (48 atoms, 4 k-points, 3,484 bands, 100 eV screening cutoff): 11 min on 60 vCPUs (Intel Xeon).", "G₀W₀@HSE06 quasiparticle energies with the basis correction, with their ground state (48 atoms, 4 k-points, 2,030 bands, 101 eV screening cutoff): 13 min on 60 vCPUs (Intel Xeon).", "r²SCAN single point, 2 runs (48 atoms): 13 s (9 k-points) and 43 s (32 k-points) on 16 vCPUs (AMD EPYC).", "r²SCAN single point with band energies, 2 runs (48 atoms, 9 k-points): 25 s (bands at 5 k-points) and 48 s (bands at 40 k-points) on 16 vCPUs (AMD EPYC).", "r²SCAN+SOC single point with band energies (48 atoms, 9 k-points, with a search for the band edges over many further k-points): 2.2 min on 16 vCPUs (Intel Xeon).", "Together these used 40 vCPU-hours."]}}